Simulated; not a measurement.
{"formula": "SrCuZnGa2", "space_group": "I-4m2", "property": "relaxed structure and formation energy", "method": {"name": "r²SCAN", "program": "dft", "known_error": "On alloys and other crystals with few anions or none in our tests, it missed measured formation enthalpies by 0.05 eV per atom and volumes by 1.5% on average. Its competing phases and elements may have used any of our builds. Put on one zero, their energies agreed within 0.13 meV per atom in nine of ten, but about one magnetic run in fifty ended in another state."}, "notes": ["A learned potential took the relaxation's first steps, and DFT finished it. No distortion of lower symmetry was looked for, except any that an order of spins or orbitals brings, so the crystal may be unstable against one.", "The hull is built from a list of measured and predicted phases of these elements, in the same method. Most of those were relaxed by a learned potential and then loosely by DFT, which in a few left the potential's cell as it was.", "In our tests the cohesive energies of 22 transition metals missed by 0.4 eV per atom on average, and a compound carries its elements' errors in proportion.", "The states at the Fermi level are averaged over about 0.1 eV.", "The formation energy is relative to fcc Sr (ferromagnetic in r²SCAN, unlike the real metal; the moments lower that metal by about 8 meV per Sr atom), fcc Cu, hcp Zn and α-Ga.", "Our list of phases has no other structure of this formula, so none was compared."], "structure": {"cell": {"a": 4.346, "c": 10.342}, "sites": [["Sr", "2a", 0, 0, 0], ["Cu", "2c", 0, 0.5, 0.25], ["Zn", "2d", 0, 0.5, 0.75], ["Ga", "4e", 0, 0, 0.3727]], "relaxed_in": "r²SCAN", "before_relaxation": {"source": "a calculated one from the Alexandria database", "space_group": "I-4m2", "cell": {"a": 4.344, "c": 10.693}, "sites": [["Sr", "2a", 0, 0, 0], ["Cu", "2c", 0, 0.5, 0.25], ["Zn", "2d", 0, 0.5, 0.75], ["Ga", "4e", 0, 0, 0.3753]]}}, "values": {"formation_energy_eV_per_atom": -0.358, "energy_above_hull_meV_per_atom": 48, "cohesive_energy_eV_per_atom": 2.93, "band_gap_eV": 0.0, "states_at_fermi_level_per_eV_per_atom": 0.43, "unenhanced_sommerfeld_coefficient_mJ_per_K2_per_mol_of_atoms": 1.01, "density_g_per_cm3": 6.05, "volume_Å3_per_atom": 19.53, "magnetic_order": "none", "dimensions_of_bonding": 3, "is_polar": false, "nearest_neighbours_Å": {"Cu–Ga": 2.52, "Zn–Ga": 2.52, "Sr–Ga": 3.34}, "neighbours": {"Sr": "8 Ga at 3.34 Å, 4 Cu at 3.38 Å and 4 Zn at 3.38 Å", "Cu": "4 Ga at 2.52 Å, 4 Zn at 3.07 Å and 4 Sr at 3.38 Å [distorted cuboctahedron]", "Zn": "4 Ga at 2.52 Å, 4 Cu at 3.07 Å and 4 Sr at 3.38 Å [distorted cuboctahedron]", "Ga": "2 Cu at 2.52 Å, 2 Zn at 2.52 Å, 1 Ga at 2.63 Å and 4 Sr at 3.34 Å"}, "lowest_mixture_of_other_formulas": [{"formula": "SrGa2", "space_group": "P6/mmm", "share_of_atoms": 0.6, "formation_energy_eV_per_atom": -0.602, "structure_is_from": "the Materials Project"}, {"formula": "Cu5Zn8", "space_group": "I-43m", "share_of_atoms": 0.274, "formation_energy_eV_per_atom": -0.126, "structure_is_from": "the Materials Project"}, {"formula": "Cu3Zn", "space_group": "Pm-3m", "share_of_atoms": 0.126, "formation_energy_eV_per_atom": -0.076, "structure_is_by_analogy": true}], "energy_above_that_mixture_meV_per_atom": 48}, "notes_on_the_results": {"notes": ["No lower state came from starting with parallel spins."]}, "run_times": {"relaxation_and_ground_state": ["The learned potential PET-MAD, first guess at the structure, which DFT may not use (5 atoms): 15 s on 4 vCPUs (AMD EPYC).", "r²SCAN single point, 5 runs (5 atoms): from 7 s (400 k-points, light settings) to 12 s (864 k-points) on 4 vCPUs (AMD EPYC), summing to 46 s.", "r²SCAN relaxation (5 atoms, 400 k-points, 5 steps): 13 s on 4 vCPUs (AMD EPYC).", "r²SCAN single point with band energies (5 atoms, 512 k-points, bands at 199 k-points): 19 s on 4 vCPUs (AMD EPYC).", "Together these used 6.2 vCPU-minutes."]}}